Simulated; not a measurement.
{"formula": "FeAl2", "space_group": "Cmcm", "property": "optical response and colour of a metal", "method": {"name": "r²SCAN", "program": "dft", "known_error": "In our tests on 21 metals, its reflectance near 633 nm missed the measured one by 4 percentage points in the median, but by 19 to 28 in copper, TiN and AuAl₂, and in an earlier test by 38 in VN."}, "notes": ["The spectrum is that of independent particles, without local fields or spin–orbit coupling. The free electrons' damping isn't calculated, but taken as 0.1 eV. The transitions between bands are smeared by 0.1 eV, and their lifetimes, which would smooth peaks and dips, are left out.", "A reflectance is a flat surface's at normal incidence, and the colour is that of its mirror reflection in daylight. They and ε are means over polarisations. The film is free-standing and has that mean ε, and the sunlight is AM1.5G. The sphere is far smaller than the wavelength, and a value for a range is a mean over photon energy.", "These are the figures of the magnetic order that is given, and can change much with that order. The plasma energy and colour can be far off if the moments are false.", "The lowest plasmon is taken as the first energy at which ε₁ rises through zero with an ε₂ under 2, or under 5 if that zero is sharp. The strongest peak of energy loss can lie far higher. Over 8 eV ε₁ often grazes zero, so the plasmon can be many eV wide, and another zero could have counted. Its energy hasn't been tested against measurement.", "The remaining notes are on the crystal's structure and ground state.", "r²SCAN puts the magnetic metals Cr, Fe and Co too low in energy beside many of their compounds, so one that has been made can seem unstable, most of all where that element is among its competing phases.", "r²SCAN can give a metal moments that are too large, or that the real one lacks, and can choose the wrong order."], "values": {"unscreened_plasma_energy_of_free_electrons_eV": 4.5, "least_unscreened_plasma_energy_over_polarisations_eV": 3.69, "polarisation_of_plasmon_and_onset": "along c", "lowest_plasmon_eV": 17.86, "interband_onset_eV": null, "reflectance_percent": {"450 nm": 50, "550 nm": 49, "633 nm": 49, "650 nm": 49}, "permittivity_at_633_nm": {"ε1": 8.1, "ε2": 19}, "interband_ε2": {"0.5 eV": 13, "0.75 eV": 13, "1 eV": 20, "1.25 eV": 22, "1.5 eV": 20, "2 eV": 19, "3 eV": 17, "5 eV": 17}, "colour_CIELAB": {"L*": 75, "a*": 0, "b*": -1, "C*": 1}, "sunlight_absorbed_by_an_opaque_piece_percent": 48, "daylight_through_a_10_nm_film_percent": 22, "width_of_hyperbolic_range_eV": 0.0, "absorption_of_a_small_sphere_in_water_um2_per_um3": {"400 to 700 nm": 11, "700 to 1350 nm": 5.2}, "mean_interband_ε2_from_800_to_2500_nm": 18}, "structure": {"cell": {"a": 3.44, "b": 12.038, "c": 3.838}, "sites": [["Fe", "4c", 0, 0.0948, 0.25], ["Al", "4c", 0, 0.4281, 0.25], ["Al", "4c", 0, 0.7474, 0.25]], "relaxed_in": "r²SCAN", "starting_structure": "a calculated one from the Alexandria database"}, "ground_state": {"method": "r²SCAN", "program": "dft", "energy_above_hull_meV_per_atom": 57, "magnetic_order": "ferromagnetic"}, "notes_on_the_results": {"notes": ["The free electrons' plasma energy is 4.50 eV (4.8 along a, 3.7 along b and 4.9 along c). The plasmon is given for light polarised along c, where the crystal conducts best. That polarisation's ε₁ first rises through zero at 0.96 eV, but with an ε₂ of 18 that is too damped to count as a plasmon. The lowest zero that is sharp, or has little loss, is the plasmon at 17.86 eV.", "Up to 8 eV, the mean ε₂ of the transitions between bands has local peaks of 22 at 1.2 eV and 19 at 4.6 eV. For light polarised along c, the ε₂ of the transitions between bands is already over 1 at 0.3 eV, the lowest energy that is looked at, so no onset is given. A clear window, in which it stays under 1 just above the plasmon, is looked for only where the plasmon lies under 5 eV.", "The absorption of a small sphere of it in water has no strong, clear peak between 0.5 and 5 eV, but rises to 32 μm² per μm³ by 5 eV. The sphere's plasmon needs ε₁ near −3.5 and a small ε₂.", "From 4.35 eV to 4.93 eV, ε₁ is negative for one polarisation and positive for another, and that is the widest of several such stretches. But to count as hyperbolic it has to be larger in size than ε₂ in both, and no such range is 0.05 eV wide. Within that stretch it comes nearest at 4.62 eV, where ε is −4.9 + 20i along a, 4.8 + 19i along b and −2.3 + 19i along c.", "The remaining notes are on the crystal's structure and ground state.", "The crystal lies 57 meV per atom above another structure of this formula, one built by analogy with a form of RuAl₂, in space group I4/mmm."]}, "run_times": {"this_property": ["r²SCAN single point with independent-particle optics (6 atoms, 1,120 k-points, 560-point k-mesh for the optics, 60 bands, k·p interpolation between the k-points, spin-polarised): 1.9 min on 4 vCPUs (AMD EPYC)."]}}